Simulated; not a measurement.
{"formula": "CrIr", "space_group": "Cmmm", "property": "magnetic ground state among collinear orders", "method": {"name": "r²SCAN", "program": "dft", "known_error": "On metals of V to Ni other than oxides and halides in our tests, it told rightly whether a magnet has a net moment or is an antiferromagnet in 82 of 96, made strong magnets' net moments 14% too large on average, and gave moments to 13 of 22 that have no magnetic order. Its competing phases and elements may have used any of our builds. Put on one zero, their energies agreed within 0.13 meV per atom in nine of ten, but about one magnetic run in fifty ended in another state."}, "notes": ["The moments are spins alone, and a site's is that within a sphere whose radius is about 0.4 of its atom's shortest bond.", "The values with spin–orbit coupling rest on a further run, with no atom moved and the spins started along c. All the others leave it out.", "Plain r²SCAN's moments in the antiferromagnetic metals that we tested were about right where the measured ones are large, but 1 to 2 μB too high where those are about 2 μB or less. Plain r²SCAN also gives moments, small or large, to many metals that have no magnetic order."], "caution": "Some of these results are doubtful; see the notes after them.", "structure": {"cell": {"a": 5.726, "b": 6.772, "c": 2.772}, "sites": [["Cr", "4g", 0.2084, 0, 0], ["Ir", "4j", 0, 0.2861, 0.5]], "relaxed_in": "r²SCAN", "starting_structure": "a calculated one from the Alexandria database"}, "values": {"magnetic_order": "antiferromagnetic", "kind_of_order_is_decided_in_this_method": true, "net_moment_μB_per_formula_unit": 0.0, "site_moments_μB": {"Cr": [2.24, -2.24]}, "with_spin_orbit": {"sizes_of_spin_moments_μB": {"Cr": 2.22}}, "without_it_on_the_same_k_points": {"sizes_of_spin_moments_μB": {"Cr": 2.24}}, "list_of_orders": [{"order": "the ground state's order (spins opposed in all of the Cr–Cr pairs at 2.39 Å, all at 2.77 Å and none at 3.42 Å)", "energy_meV_per_magnetic_atom": -340}, {"order": "spins opposed in all of the Cr–Cr pairs at 2.39 Å, all at 2.77 Å and all at 3.42 Å", "energy_meV_per_magnetic_atom": -265}, {"order": "spins opposed in all of the Cr–Cr pairs at 2.39 Å, none at 2.77 Å and all at 3.42 Å", "energy_meV_per_magnetic_atom": -220}, {"order": "spins opposed in all of the Cr–Cr pairs at 2.39 Å, none at 2.77 Å and none at 3.42 Å", "energy_meV_per_magnetic_atom": -189}, {"order": "parallel spins", "energy_meV_per_magnetic_atom": 0}]}, "ground_state": {"method": "r²SCAN", "program": "dft", "energy_above_hull_meV_per_atom": 0}, "notes_on_the_results": {"notes": ["By their coarse meshes of k-points, the list's energies can be several meV off.", "Spins are opposed in all of the Cr–Cr pairs at 2.39 Å and in all at 2.77 Å.", "This is the lowest state found from 27 collinear starts. The list's distances and energies, per Cr, are from rougher runs with fewer k-points, on one structure close to the final one. With the two compared states relaxed and with the full k-points, this state lies 261 meV per Cr below parallel spins. The list leaves out further states, from −117 up."]}}